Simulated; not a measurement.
{"formula": "Rb3VBr6", "space_group": "P2_1/c", "property": "orbital make-up of the electronic states", "method": {"name": "r²SCAN+U+rVV10 (U = 1 eV on V), with Löwdin's projections of the states", "program": "our DFT code", "known_error": "In our tests on eleven compounds of Cr to Ni, VASP's U, which acts on other orbitals than our DFT code's, gave the d states 1 to 9 points more of the valence edge, in one made the lowest empty state another band's, and moved the d states' centre up by up to 0.4 eV and the anion's p down by up to 0.6 in the five where those were compared, while another choice of orbitals often changes a share by 10 to 60% of itself."}, "notes": ["Our DFT code projects the states on free atoms' orbitals, made orthogonal by Löwdin's method, and our own script averages over energy, so counts and shares are approximate.", "A shell's centre is the mean energy of the middle 80% of its filled states, over all its element's atoms, and its marks are the means around their 10% and 90% points. Its count includes its share of the bonds, so a formally empty shell has one too.", "Energies are from the valence-band top, and states are counted down to −17 eV. A shell may have gaps between its marks, so its centre is a mean and needn't be a level. Weight in a distant band can pull a mark far out, and the centre too.", "The U lowers the filled states of the shell that it acts on and raises the empty ones, so these figures depend on its size.", "The shares of the highest filled and the lowest empty state are means over any states that are degenerate with them. Those within 0.3 eV can differ, since a flatter band nearby can outweigh that state.", "The rest of the states lies in shells that aren't named, such as most elements' outer s, or in no orbital, as between the atoms. Most metals' empty p shells aren't projected on, so their neighbours' counts and shares take in part of that weight.", "These states are calculated without spin–orbit coupling, which would split Br 4p and Rb 4p.", "The remaining notes are on the crystal's structure and ground state.", "In our tests on five chlorides and bromides, the gap in r²SCAN with a U was up to 1.5 eV too narrow.", "r²SCAN+U+rVV10 can choose the wrong magnetic order, or give one to a crystal that really has none."], "caution": "The crystal's structure or ground state is in some doubt; see the notes after the results.", "structure": {"cell": {"a": 7.618, "b": 8.258, "c": 13.577, "beta": 124.88}, "sites": [["Rb", "2a", 0, 0, 0], ["Rb", "4e", 0.2858, 0.081, 0.7538], ["V", "2d", 0.5, 0, 0.5], ["Br", "4e", 0.18, 0.0298, 0.2824], ["Br", "4e", 0.2656, 0.6597, 0.0458], ["Br", "4e", 0.3981, 0.233, 0.0529]], "relaxed_in": "r²SCAN+U+rVV10 (U = 1 eV on V)", "starting_structure": "a calculated one from the Alexandria database"}, "values": {"filled_shells": {"Rb 4p": {"electrons_per_atom": 6.0, "centre_eV": -9.45, "lower_mark_eV": -9.6, "upper_mark_eV": -9.4}, "V 3d": {"electrons_per_atom": 3.4, "centre_eV": -1.55, "lower_mark_eV": -3.1, "upper_mark_eV": -0.1}, "Br 4p": {"electrons_per_atom": 5.6, "centre_eV": -1.47, "lower_mark_eV": -2.7, "upper_mark_eV": -0.5}}, "shares_within_0.3_eV_of_the_valence_band_top_percent": {"V 3d": 60, "Br 4p": 38, "the rest": 2}, "shares_within_0.3_eV_of_the_conduction_band_bottom_percent": {"V 3d": 86, "Br 4p": 12, "the rest": 2}, "shares_of_the_highest_filled_state_percent": {"V 3d": 58, "Br 4p": 41, "the rest": 1}, "shares_of_the_lowest_empty_state_percent": {"V 3d": 87, "Br 4p": 12, "the rest": 2}, "other_spins_edge_below_the_valence_band_top_eV": 0.38, "other_spins_edge_above_the_conduction_band_bottom_eV": 1.23, "top_and_bottom_have_opposite_spins": false}, "ground_state": {"method": "r²SCAN+U+rVV10", "program": "our DFT code", "energy_above_hull_meV_per_atom": 29, "magnetic_order": "ferromagnetic", "kind_of_order_is_decided_in_this_method": false}, "notes_on_the_results": {"notes": ["The highest energy at which Rb 4p holds most of the states is −9.35 eV, and the next band begins 5.75 eV above that.", "The remaining notes are on the crystal's structure and ground state.", "Another structure of this formula, one built by analogy with a form of Rb₃CrBr₆, in space group R-3c, lies 16 meV per atom below the crystal.", "The magnetic order is undecided, since the lowest states are too close to rank with confidence. The spins lie 7.6 Å or more apart and hardly couple, so they would be paramagnetic at all but the lowest temperatures.", "The electrons with a U may settle in several states, and this is the lowest that a search found in this cell."]}, "run_times": {"this_property": ["Our DFT code, r²SCAN+U+rVV10 single point with density of states (20 atoms, 36 k-points, 280-point k-mesh for the density of states, spin-polarised): 1.8 min on 16 vCPUs (AMD EPYC)."]}}